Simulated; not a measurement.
{"step": "Co(acac)3* + H* → Co(acac)2* + Hacac*", "abbreviations": {"Hacac": "acetylacetone (enol), C5H8O2", "acac": "acetylacetonate, C5H7O2"}, "face": "CoSi(100)", "about": "Part of a network of reactions for the thermal atomic layer deposition of CoSi on itself. The slab was cut from the crystal at rev-vdW-DF2's lattice (a = 4.419 Å), and is 7.5 Å thick, with its lowest 50% of atoms held and Co and Si outermost. In rev-vdW-DF2 it had the lowest surface energy, by only 1 to 3%, of 29 endings of 6 low-index faces that aren't polar, each in its smallest cell, at chemical potentials midway between those of the film's equilibria with its two neighbouring solids. In rev-vdW-DF2's tests of this slab with Cl, CO and an adatom, a finer k-mesh than the energies' moved an energy of adsorption by up to 0.008 eV (0.5%), a wider cell (where the site was the same) by 0.005 eV (0.3%), and more held layers by 0.01 eV (0.7%), where the percentages are of those energies' mean size. The clean slab has no moment in rev-vdW-DF2, but r²SCAN+rVV10 has a magnetic state that is 20 meV an atom lower, which isn't used.", "method": "Plane-wave PAW DFT in our DFT code. rev-vdW-DF2 made the structures and vibrations, from starts that learned potentials proposed, and r²SCAN+rVV10, optB88-vdW and RPBE are single points on those structures. optB88-vdW is close kin to rev-vdW-DF2, so their agreement shows little, and RPBE has no dispersion, so it binds large fragments too weakly. A star marks what is adsorbed. Each fragment is alone in its cell on a clean face, where a film that grows is crowded and rough. Energies are electronic, with no zero-point energy unless they say so. The slab is Co64Si64, with its lowest 64 atoms held, in a cell of 1.56 nm² by 27.5 Å, with a dipole correction. Its k-mesh is 2×2 shifted for structures and 2×2 shifted for energies, which are extrapolated from a Gaussian smearing of 0.2 eV. Each energy had a search for lower electronic states. rev-vdW-DF2's also tested for a magnet, and the other methods have spin only where it found one. Wavenumbers are with the slab held still, so by the reduced mass the stretch of a bond to one of its atoms is too low, by up to about half where that atom is much the lighter. Reactants and products are each at their lowest found, and apart, from runs that aren't among those timed here. For a metal complex that any cycle doses, a whole silane, H2, O2, O3 and N2O, that is only among the forms in which it lands from the gas. Atoms count as bonded within 1.22 times the sum of their covalent radii plus 0.1 Å, and hollows of different stacking aren't told apart.", "search": "The learned potential PET-MAD began 64 scans, and refined the lowest. Another learned potential climbed from 32 copies of the lowest tops. DFT tried 1 of the lowest paths, and a lower one may exist. Moves between sites and conformers are taken to be faster than the step. One calculator jumped between all these structures, which is the likely cause of any warning on its trajectory's energy.", "known_errors": ["Against 15 barriers of small molecules on Ru, Rh, Ir and NiAl, derived from measurements (three are those of functionals that match molecular beams, one of them RPBE), the mean absolute error was 0.41 eV (46% of the mean size) in rev-vdW-DF2, 0.50 (55%) in r²SCAN+rVV10, 0.35 (39%) in optB88-vdW and 0.16 (18%) in RPBE. On average rev-vdW-DF2 put the 7 from the gas 0.56 eV (77%) too low, the 5 splittings on the surface 0.29 eV (31%) too low and the 3 recombinations 0.28 eV (22%) too high. In rev-vdW-DF2, 29 differences between them of over 0.2 eV (0.87 on average) were 58% off, and 86% had the right sign. So rev-vdW-DF2 missed our pass mark (0.2 eV and 25%, with differences under 50% off and 85% right in sign). RPBE met it. Trends between faces are barely tested. No measured case had a halogen, a precursor or a large ligand, or was on Mo or a silicide.", "In all 26 whole reactions that were checked against tabulated enthalpies (of metal halides, carbonyls and RuO₄), all four methods put the way from the gaseous precursor to the film too far uphill, by a mean 1.6 to 1.9 eV a molecule (47% to 57% of the mean size). Their spread doesn't show this error, and how it's shared among the steps is unknown.", "A random 162 steps were searched again on PET-MAD alone, about three times as hard and from another seed. In rev-vdW-DF2 its top was over 0.1 eV lower (about 14% of a typical barrier) in 24, and that much higher in 11. Only 10 of the lower ones were converged saddles that lead to the products, and those were at most 0.5 eV lower.", "As a test of the program alone, VASP made r²SCAN+rVV10 single points on the same structures for 1099 steps of smaller fragments without spin. Its barriers differed from our DFT code's by a mean 0.004 eV (0.6% of their mean size), and by at most 0.03."], "outcome": "The top is a saddle that was converged on DFT's forces, with a negative curvature along its mode. DFT relaxations from its two sides gave the structures before and after it. Those could stop at 0.05 eV/Å, so either may be a shelf and no true minimum. It's the highest point of a path of several stages, not all of which DFT followed.", "top_above_the_reactants_eV": {"rev-vdW-DF2": 0.96, "r²SCAN+rVV10": 1.09, "optB88-vdW": 1.02, "RPBE": 1.01, "range": "0.13 eV, 13% of their mean size (0.13 eV without RPBE)"}, "reaction_energy_eV": {"rev-vdW-DF2": -1.44, "r²SCAN+rVV10": -1.13, "optB88-vdW": -1.31, "RPBE": -0.98, "range": "0.46 eV, 38% of their mean size (0.31 eV without RPBE)", "signs": "agree"}, "rates": {"about": "By transition-state theory, at kT/h over the highest in free energy of the top and the two sides, with no tunnelling, diffusion or count of equivalent paths. Where two fragments meet, a constant is per site, and is to be multiplied by both coverages. The adsorbate's atoms vibrate harmonically on a rigid slab, with imaginary modes and those under 50 cm⁻¹ raised to that, which understates the entropy of what is loosely bound.", "°C": [200, 300, 400], "forward": {"rev-vdW-DF2_zero_point_change_to_the_top_eV": -0.08, "rev-vdW-DF2_prefactor_over_the_top_at_300_°C_per_s": "1.0e+13", "log10_rate_constant_per_s": {"rev-vdW-DF2": [3.6, 5.3, 6.5], "r²SCAN+rVV10": [2.2, 4.2, 5.5], "optB88-vdW": [3.0, 4.8, 6.0], "RPBE": [3.0, 4.8, 6.1], "range": [1.4, 1.1, 1.0], "range_without_RPBE": [1.4, 1.1, 1.0]}}, "backward": {"rev-vdW-DF2_zero_point_change_to_the_top_eV": -0.18, "rev-vdW-DF2_prefactor_over_the_top_at_300_°C_per_s": "7.7e+12", "log10_rate_constant_per_s": {"rev-vdW-DF2": [-10.8, -6.6, -3.7], "r²SCAN+rVV10": [-8.9, -5.0, -2.3], "optB88-vdW": [-10.0, -6.0, -3.1], "RPBE": [-6.5, -3.0, -0.6], "range": [4.3, 3.6, 3.1], "range_without_RPBE": [1.9, 1.6, 1.4]}}}, "in_rev-vdW-DF2": {"apart": {"Co(acac)3*": "C to 1 Co (×2); O to 1 Si; O to 1 Co", "H*": "H to 1 Co and 1 Si", "Co(acac)2*": "Co to 1 Co and 1 Si; O to 1 Co; C to 1 Co", "Hacac*": "C to 1 Co (×2); O to 1 Si"}, "along_the_path": {"before": {"eV_against_the_top_on_the_structures_mesh": -0.68, "parting_Co1–O15_Å": 1.94, "forming_O7–H44_Å": 2.49, "bonded": "C to 1 Co (×2); O to 1 Si; O to 1 Co; H to 1 Co and 1 Si"}, "top": {"eV_against_the_top_on_the_structures_mesh": 0.0, "parting_Co1–O15_Å": 1.96, "forming_O7–H44_Å": 1.29, "bonded": "C to 1 Co (×2); O to 1 Si; O to 1 Co; H to 1 Co"}, "after": {"eV_against_the_top_on_the_structures_mesh": -0.2, "parting_Co1–O15_Å": 1.97, "forming_O7–H44_Å": 1.01, "bonded": "C to 1 Co (×2); O to 1 Si; O to 1 Co"}}, "at_the_top": {"bonds_to_the_slab_Å": {"C8–Co(s)": [2.13], "C10–Co(s)": [2.05], "O15–Si(s)": [1.78], "O29–Co(s)": [2.01], "H44–Co(s)": [1.83]}, "own_bonds_Å": {"C2–C6": 1.48, "Co1–O7": 2.03, "C6–O7": 1.35, "C6–C8": 1.39, "C8–C10": 1.45, "C10–C11": 1.5, "Co1–O15": 1.96, "C10–O15": 1.45, "C16–C20": 1.5, "Co1–O21": 1.9, "C20–O21": 1.28, "C20–C22": 1.41, "C22–C24": 1.39, "C24–C25": 1.5, "Co1–O29": 1.92, "C24–O29": 1.33, "C30–C34": 1.51, "Co1–O35": 1.88, "C34–O35": 1.28, "C34–C36": 1.4, "C36–C38": 1.4, "C38–C39": 1.51, "Co1–O43": 1.89, "C38–O43": 1.28}, "bader_charge_e": -0.8, "bader_charges_e": {"Co1": 1.37, "C2": 0.01, "C6": 0.57, "O7": -1.05, "C8": -0.08, "C10": 0.28, "C11": 0.03, "O15": -1.22, "C16": 0.01, "C20": 0.76, "O21": -1.05, "C22": -0.04, "C24": 0.6, "C25": 0.02, "O29": -1.08, "C30": 0.02, "C34": 0.75, "O35": -1.07, "C36": -0.06, "C38": 0.75, "C39": 0.02, "O43": -1.07}, "work_function_eV": {"clean": 4.79, "with_it": 3.42}, "d_band_centre_of_the_bonded_atoms_when_clean_eV": -1.15, "moment_of_the_cell_μB": 0.01, "largest_move_of_a_slab_atom_Å": 0.22, "wavenumbers_cm-1": "1267i 27 48 49 53 63 68 86 87 95 98 107 114 122 132 157 165 166 187 195 200 210 211 219 224 229 252 261 269 274 288 328 331 352 366 374 393 417 427 432 449 459 469 485 493 533 540 588 598 626 635 651 659 666 678 741 745 758 781 825 887 898 919 936 941 949 964 974 993 995 1002 1003 1007 1007 1008 1016 1021 1052 1065 1149 1177 1181 1239 1247 1272 1311 1323 1326 1333 1334 1340 1344 1346 1375 1377 1391 1397 1401 1403 1405 1414 1420 1420 1422 1427 1453 1463 1487 1511 1514 1549 2614 2808 2911 2924 2952 2953 2959 2963 2990 2995 3007 3010 3016 3028 3033 3044 3050 3051 3066 3094 3119", "structure_Å": "Co1 0.00 0.00 3.20; C2 0.03 4.03 2.96; H3 0.58 4.53 2.12; H4 0.75 3.93 3.78; H5 -0.80 4.71 3.25; C6 -0.46 2.71 2.51; O7 0.50 1.77 2.35; C8 -1.79 2.44 2.22; H9 -2.52 3.19 2.54; C10 -2.32 1.14 1.85; C11 -3.62 0.69 2.47; H12 -3.42 0.29 3.47; H13 -4.09 -0.12 1.87; H14 -4.34 1.52 2.53; O15 -1.38 0.04 1.80; C16 -0.90 -4.01 3.93; H17 -1.53 -4.26 3.06; H18 -1.56 -3.82 4.78; H19 -0.25 -4.87 4.13; C20 -0.10 -2.78 3.59; O21 -0.71 -1.67 3.75; C22 1.23 -2.89 3.16; H23 1.76 -3.83 3.34; C24 1.94 -1.85 2.56; C25 3.43 -1.80 2.67; H26 3.65 -1.33 3.65; H27 3.89 -2.80 2.65; H28 3.88 -1.18 1.88; O29 1.35 -0.77 2.07; C30 -2.19 1.75 6.29; H31 -1.96 2.02 7.33; H32 -2.52 2.65 5.74; H33 -3.03 1.04 6.27; C34 -1.00 1.15 5.58; O35 -1.23 0.79 4.38; C36 0.23 1.04 6.24; H37 0.31 1.38 7.26; C38 1.37 0.49 5.63; C39 2.67 0.38 6.39; H40 2.59 0.82 7.39; H41 3.46 0.89 5.83; H42 2.95 -0.68 6.48; O43 1.42 0.04 4.43; H44 0.60 1.56 1.08; Co(s) -2.05 2.20 0.12; Si(s) -0.94 -0.03 0.08; Co(s) 1.23 -1.05 0.08; Co(s) 0.56 1.51 -0.75"}}, "notes": ["Co(acac)3* is taken as it lands from the gas, with no full bond from its Co to the slab. A form with one may be much lower, and may be the one in which it lands on another face.", "Whatever has over nine atoms other than H is in a wider cell than the rest. Each energy is taken against its own cell's clean slab."], "doubts": ["Some of these results are doubtful; see the notes after them."], "notes_on_the_results": {"doubts": ["The top has a moment, but r²SCAN+rVV10 would make the whole slab a magnet. So that method ran without spin, and its energy includes rev-vdW-DF2's change with spin, of -0.00 eV."]}, "run_times": ["a search for a fragment's poses with the learned potential PET-MAD (171 atoms): 3,131 s on 16 vCPUs (AMD EPYC).", "a search for a step's saddles with the learned potential PET-MAD (172 atoms): 8,935 s on 16 vCPUs (AMD EPYC).", "rev-vdW-DF2 search for a saddle and its ends in our DFT code, with the learned potential PET-MAD choosing the steps (172 atoms): 10,043 s on 16 vCPUs (AMD EPYC).", "rev-vdW-DF2 relaxation of a slab in our DFT code (128 atoms): 64 s on 16 vCPUs (AMD EPYC).", "rev-vdW-DF2 single point on a slab in our DFT code, with a search for lower electronic states, 4 runs (128 to 172 atoms): 39 to 2,489 s each on 16 vCPUs (AMD EPYC).", "r²SCAN+rVV10 single point on a slab in our DFT code, with a search for lower electronic states, 2 runs (128 to 172 atoms): 226 to 250 s each on 16 vCPUs (AMD EPYC).", "optB88-vdW single point on a slab in our DFT code, with a search for lower electronic states, 2 runs (128 to 172 atoms): 64 to 933 s each on 16 vCPUs (AMD EPYC).", "RPBE single point on a slab in our DFT code, with a search for lower electronic states, 2 runs (128 to 172 atoms): 42 to 1,056 s each on 16 vCPUs (AMD EPYC).", "searches for saddles and their ends with a learned potential, and not DFT (172 atoms): 35 s on one shared H100.", "rev-vdW-DF2 force constants of an adsorbate by finite differences in our DFT code, 8 runs (172 atoms): 1,628 to 2,313 s each on 16 vCPUs (AMD EPYC)."]}